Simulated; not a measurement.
{"material": "P6₃/mmc Tb(10-10) on Pm-3m PdCu₃(100)", "family": "joints between two conductors", "design": {"substrate": "PdCu3", "film": "Tb", "fit": 1}, "method": "One abrupt interface between two stoichiometric slabs in vacuum, at 0 K, with the film strained to the substrate. Indices are on the axes of each space group's standard setting. Each crystal was relaxed beforehand in r²SCAN+rVV10 in VASP. The learned potential PET-MAD ranked its faces and endings, and with D3 chose the arrangement, and but for magnetic metals and some other magnets set the film's thinning and inner displacements and each slab's far face, which DFT holds as they are. r²SCAN+rVV10 in our DFT code (PAW, 480 eV, dipole correction) relaxed up to 6 Å on each side of the interface, and the same atoms of each slab alone, for up to three pairs of endings. The values are those of the pair with the highest work of separation less the cost of its two cuts, which is the potential's less what the bare slabs gain in DFT.", "check_against_measurements": {"summary": "The works were compared with published values for 30 pairs. The 6 pairs of solid elements, whose values rest on estimated surface energies, were 0.27 J/m² off (root mean square), but the 24 of a metal on a carbide, nitride or boride, mostly measured as liquid drops and then raised by 28% (the median by which the solid metals' calculated surface energies exceed their liquids' measured surface tensions), were 1.3 J/m² too high on average, and their differences hardly beat predicting none (1.15 against 1.26 J/m²). The work functions of 41 faces, nearly all of elements, were 0.31 eV off, and 0.11 eV too low on average. Works between other compounds, and the distance, are unchecked. About a fifth of the library was added after this comparison: most of its magnets, ordered alloys and semimetals, every crystal of over 24 atoms, and those with Pr, Nd or a noble gas.", "properties": {"work of separation": {"bar": "missed, with an error in a change of 1.18 J/m², against a bar of 0.45 and 1.44 for predicting no change", "least_change_taken_as_resolved": "1.45 J/m²"}, "contact potential": {"bar": "missed, with an error in a change of 0.41 eV, against a bar of 0.30 and 0.82 for predicting no change", "least_change_taken_as_resolved": "0.45 eV"}}}, "known_limit": "Where our DFT code holds a lanthanide's 4f shell in the core, it uses pslibrary's PAW files with an added f projector. That projector was set by agreement with VASP, so a repeat in VASP isn't wholly independent.", "warnings": ["The 4f electrons of Tb are held in the core, as for a trivalent atom, by pslibrary's PAW files with an added f projector that was set by agreement with VASP.", "Nothing tests how far the two crystals would react in time, or whether this interface could be grown. Other faces, endings or oxygen contents can give very different values."], "substrate": {"formula": "PdCu3", "space_group": "Pm-3m", "lattice_lengths_A": [3.665, 3.665, 3.665], "face": "(100)", "cells_in_the_ending": 1, "outer_planes_before_relaxing": "PdCu, Cu₂ at 1.8 Å", "on_the_relaxed_bare_face": "each element's outermost atom lies at a depth of 0.0 Å for Pd and 0.1 Å for Cu", "bare_work_function_eV": 4.94}, "film": {"formula": "Tb", "space_group": "P6_3/mmc", "lattice_lengths_A": [3.636, 3.636, 5.632], "face": "(10-10)", "cells_in_the_ending": 1, "outer_planes_before_relaxing": "Tb, Tb at 1.0 Å", "note": "The lattice lengths are the unstrained crystal's, and the bare levels the strained film's.", "bare_work_function_eV": 3.45}, "fit": "2 cells of Tb(10-10) on 3 of PdCu₃(100), with [1-210] along [010], in 40.3 Å² and 64 atoms; the film is strained by +0.8% and −2.4% in the plane and +0.4% along its normal", "values": {"work_of_separation_J_per_m2": 3.46, "shortest_distance_across_A": 2.57, "contact_potential_eV": -1.49}, "standard_errors": {}, "definitions": {"work_of_separation_J_per_m2": "The energy to part the interface into two relaxed slabs, with the film still strained.", "shortest_distance_across_A": "The shortest distance between an atom of the substrate and one of the film.", "contact_potential_eV": "The film's work function less the substrate's, on the bare faces that join."}, "search": ["the learned potential PET-MAD, with D3's dispersion, relaxed 32 placings of 2 pairs of endings, and has a work of separation of 3.55 J/m² for this one", "PdCu₃ ends, before relaxing and in one cell of its face, in PdCu, Cu₂ at 1.8 Å", "Tb ends, before relaxing and in one cell of its face, in Tb, Tb at 1.0 Å", "the potential has no spin, and was given Y in place of Tb"], "other_endings": ["in the same DFT with PdCu₃ ending in Cu₂, PdCu at 1.8 Å, which ranks 0.30 J/m² behind: contact potential −1.19 eV and work of separation 3.17 J/m², with a bare work function of 4.64 eV for PdCu₃ and Tb–Cu nearest across (its joined cell's furthest atom, of Cu, moved 2.04 Å; less sure, for a rearranged joined cell)"], "bonding": "shortest distance across 2.57 Å (Tb–Cu, the film's atom first); contacts within 1.17 times their covalent radii and 0.7 Å of both atoms' shortest: Tb–Cu 17.4 per nm² at 2.57–3.27 Å, Tb–Pd 19.9 per nm² at 2.73–3.11 Å", "structure": {"cell_A": [[3.665, 0.0, 0.0], [0.0, 10.996, 0.0], [0.0, 0.0, 38.4]], "symbols": "Cu Cu Pd Cu Cu Cu Pd Cu Cu Cu Pd Cu Cu Cu Pd Cu Cu Cu Pd Cu Cu Cu Pd Cu Cu Cu Pd Cu Cu Cu Pd Cu Cu Cu Pd Cu Cu Cu Pd Cu Cu Cu Pd Cu Cu Cu Pd Cu Tb Tb Tb Tb Tb Tb Tb Tb Tb Tb Tb Tb Tb Tb Tb Tb", "substrate_atoms": 48, "positions_from_the_learned_potential_A": [[3.66, 1.83, 6.69], [1.83, 10.99, 6.69], [3.66, 10.99, 8.46], [1.83, 1.83, 8.47], [3.66, 1.83, 10.29], [1.83, 10.99, 10.29], [0.0, 0.0, 12.09], [1.83, 1.83, 12.09], [0.0, 1.83, 13.92], [1.83, 0.0, 13.92], [0.0, 0.06, 15.72], [1.83, 1.88, 15.74], [0.0, 1.84, 17.68], [1.83, 0.13, 17.51], [0.0, 10.81, 19.51], [1.83, 1.66, 19.53], [3.66, 5.5, 6.69], [1.83, 3.66, 6.69], [3.66, 3.66, 8.46], [1.83, 5.5, 8.47], [3.66, 5.5, 10.29], [1.83, 3.66, 10.29], [0.0, 3.67, 12.09], [1.83, 5.5, 12.09], [0.0, 5.5, 13.92], [1.83, 3.67, 13.92], [0.0, 3.67, 15.79], [1.83, 5.45, 15.74], [0.0, 5.5, 17.68], [1.83, 3.67, 17.64], [3.66, 3.66, 19.51], [1.83, 5.67, 19.54], [3.66, 9.16, 6.69], [1.83, 7.33, 6.69], [3.66, 7.33, 8.46], [1.83, 9.16, 8.47], [3.66, 9.16, 10.29], [1.83, 7.33, 10.29], [0.0, 7.33, 12.09], [1.83, 9.16, 12.09], [0.0, 9.16, 13.92], [1.83, 7.33, 13.92], [0.0, 7.27, 15.72], [1.83, 9.16, 15.69], [0.0, 9.16, 17.35], [1.84, 7.2, 17.51], [0.0, 7.52, 19.51], [1.84, 9.17, 18.79], [1.82, 0.89, 31.71], [3.65, 3.64, 30.6], [3.66, 0.89, 28.63], [1.83, 3.64, 27.56], [1.82, 0.88, 25.35], [3.66, 3.64, 24.47], [3.65, 0.94, 22.16], [1.83, 3.65, 21.5], [1.82, 6.39, 31.71], [3.65, 9.14, 30.6], [3.66, 6.39, 28.63], [1.83, 9.14, 27.56], [1.82, 6.4, 25.35], [3.65, 9.14, 24.37], [3.65, 6.35, 22.16], [1.82, 9.14, 21.33]], "relaxed_positions_A": [[3.66, 1.83, 6.69], [1.83, 10.99, 6.69], [3.66, 10.99, 8.46], [1.83, 1.83, 8.47], [3.66, 1.83, 10.29], [1.83, 10.99, 10.29], [0.0, 0.0, 12.09], [1.83, 1.83, 12.09], [0.0, 1.83, 13.92], [1.83, 0.0, 13.92], [-0.0, 0.06, 15.74], [1.83, 1.88, 15.76], [-0.0, 1.85, 17.69], [1.83, 0.13, 17.54], [0.0, 10.82, 19.52], [1.83, 1.69, 19.52], [3.66, 5.5, 6.69], [1.83, 3.66, 6.69], [3.66, 3.66, 8.46], [1.83, 5.5, 8.47], [3.66, 5.5, 10.29], [1.83, 3.66, 10.29], [0.0, 3.67, 12.09], [1.83, 5.5, 12.09], [0.0, 5.5, 13.92], [1.83, 3.67, 13.92], [-0.0, 3.66, 15.81], [1.83, 5.45, 15.76], [-0.0, 5.48, 17.69], [1.83, 3.66, 17.67], [3.66, 3.66, 19.54], [1.83, 5.64, 19.53], [3.66, 9.16, 6.69], [1.83, 7.33, 6.69], [3.66, 7.33, 8.46], [1.83, 9.16, 8.47], [3.66, 9.16, 10.29], [1.83, 7.33, 10.29], [0.0, 7.33, 12.09], [1.83, 9.16, 12.09], [0.0, 9.16, 13.92], [1.83, 7.33, 13.92], [-0.0, 7.27, 15.74], [1.83, 9.16, 15.71], [0.0, 9.16, 17.38], [1.83, 7.19, 17.54], [0.0, 7.5, 19.52], [1.83, 9.16, 18.83], [1.82, 0.9, 31.6], [3.65, 3.65, 30.5], [3.66, 0.9, 28.52], [1.83, 3.65, 27.45], [1.83, 0.88, 25.26], [3.66, 3.65, 24.46], [3.66, 0.93, 22.12], [1.83, 3.65, 21.57], [1.82, 6.4, 31.6], [3.65, 9.14, 30.5], [3.66, 6.4, 28.52], [1.83, 9.15, 27.45], [1.83, 6.41, 25.26], [3.66, 9.15, 24.35], [3.66, 6.37, 22.11], [1.83, 9.15, 21.4]], "largest_force_eV_per_A": 0.019}, "run_times": ["structure search with the learned potential PET-MAD and D3 (64 atoms): 159 s on 16 vCPUs (AMD EPYC).", "r²SCAN+rVV10 relaxation of a slab in our DFT code, 5 runs (16 to 64 atoms): 29 to 160 s each on 16 vCPUs (AMD EPYC).", "r²SCAN+rVV10 single point of a slab in our DFT code, 5 runs (16 to 64 atoms): 30 to 512 s each on 16 vCPUs (AMD EPYC, Intel Xeon)."]}